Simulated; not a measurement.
{"material": "amorphous Fe₈₄P₁₆", "nominal_atomic_percent": {"Fe": 84.0, "P": 16.0}, "how_its_cells_were_made": "The learned potential PET-OMat-S 1.0 cooled 4 melts of about 100 atoms (starting temperature 1500 to 1700 K) at 17 to 19 K/ps, with its pressure corrected to DFT's, to 45% of their starting temperature, and then to 300 K in a few ps. VASP, in r²SCAN at one k-point, with collinear spin from a ferromagnetic start, then relaxed each glass's atoms and volume at 0 K. So fast a quench leaves more disorder than a real glass has, and the composition may really crystallise or unmix.", "cell": "Number 1 of 4. One cell's values scatter about the glass's.", "atoms_in_the_cell": {"Fe": 84, "P": 16}, "structure": {"method": "A learned potential's quench, relaxed in r²SCAN by VASP.", "cubic_cell_side_angstrom": 10.602, "positions_angstrom": {"Fe": [[7.25, 5.71, 5.22], [4.65, 4.44, 0.37], [8.89, 4.47, 8.97], [6.43, 8.67, 0.77], [0.85, 1.16, 2.8], [4.65, 3.2, 8.43], [8.73, 8.73, 9.91], [7.46, 6.63, 9.09], [5.16, 7.11, 10.05], [9.95, 5.3, 4.81], [2.54, 3.39, 7.11], [4.89, 6.74, 1.82], [4.75, 8.68, 3.33], [10.36, 3.5, 3.2], [8.66, 5.78, 2.78], [7.22, 0.55, 10.37], [0.64, 5.49, 2.06], [0.29, 7.33, 3.82], [9.8, 1.05, 6.72], [0.81, 2.81, 5.41], [4.75, 6.06, 4.45], [4.95, 1.92, 6.23], [0.07, 2.78, 8.46], [8.0, 10.01, 5.22], [1.54, 7.05, 8.46], [0.37, 4.84, 7.24], [3.73, 10.02, 5.64], [6.01, 1.12, 8.36], [4.76, 10.05, 10.12], [10.42, 9.15, 8.24], [8.24, 2.08, 8.19], [3.49, 8.78, 1.12], [9.28, 1.55, 1.76], [2.74, 7.15, 3.33], [0.41, 10.04, 0.93], [3.43, 4.99, 2.49], [9.45, 7.92, 1.81], [10.19, 9.38, 5.78], [3.77, 3.5, 4.53], [0.4, 7.68, 10.44], [2.22, 9.72, 2.99], [9.79, 6.78, 8.58], [1.96, 9.66, 9.53], [7.21, 9.02, 3.04], [5.7, 0.03, 4.44], [2.86, 0.82, 1.06], [0.54, 5.08, 9.92], [5.62, 6.91, 7.34], [6.87, 3.96, 7.31], [5.99, 4.6, 2.82], [6.56, 8.93, 8.8], [5.74, 2.22, 3.7], [9.52, 1.42, 4.37], [8.65, 7.64, 4.52], [1.85, 5.11, 4.62], [6.12, 8.19, 5.38], [6.78, 3.31, 9.76], [9.83, 0.55, 9.57], [4.39, 9.11, 7.82], [8.94, 4.13, 1.14], [9.81, 9.82, 3.31], [4.87, 1.89, 10.5], [1.34, 0.87, 7.53], [8.19, 10.3, 7.74], [9.14, 3.42, 6.19], [2.64, 6.54, 0.54], [3.55, 7.45, 5.93], [1.99, 9.19, 7.15], [2.09, 3.12, 2.71], [0.29, 7.13, 6.3], [2.5, 3.01, 9.49], [0.56, 2.71, 0.74], [8.21, 8.0, 7.0], [3.5, 0.87, 8.48], [7.52, 0.78, 3.07], [1.23, 0.25, 5.02], [7.35, 1.71, 5.78], [5.21, 0.24, 1.9], [3.4, 1.14, 3.69], [4.54, 4.86, 6.58], [6.77, 2.63, 1.44], [6.88, 5.51, 0.64], [8.03, 3.35, 3.68], [3.27, 5.36, 9.0]], "P": [[9.13, 6.25, 0.2], [6.07, 10.25, 6.64], [6.08, 3.82, 5.17], [2.79, 1.59, 5.86], [8.84, 2.46, 10.32], [3.29, 7.95, 9.44], [1.39, 1.13, 9.86], [4.32, 2.68, 2.03], [6.64, 6.88, 3.35], [2.24, 4.33, 0.65], [5.65, 5.18, 8.94], [1.78, 8.62, 5.0], [8.75, 5.68, 6.91], [1.26, 7.98, 1.82], [8.5, 9.97, 1.31], [2.41, 5.69, 6.85]]}}, "density": {"method": "The volume that VASP's r²SCAN gave after the learned potential's quench.", "known_error": "Against 31 measured amorphous metals it was 3% high on average, and its root-mean-square error in a change was 9%.", "g_per_cm3": 7.23}}